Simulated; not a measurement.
{"formula": "Sr3Ce2ZrN6", "space_group": "C2/m", "property": "Bader charges", "method": {"name": "r²SCAN, with Bader's analysis of the density", "program": "our DFT code", "known_error": "In our tests on over 100 crystals, our DFT code's and VASP's mean charges of an element differed by 0.01 e in the median, and by about 0.3 e at most, in perchlorates, where our DFT code's match a calculation with all the electrons."}, "notes": ["A Bader charge is not an oxidation state: in a salt it's usually smaller, and in an alloy it also counts how the atoms share the space.", "Our own script averages the atoms' charges, and gives any maximum of the density on a bond between two like atoms of a non-metal or metalloid to those atoms.", "The remaining notes are on the crystal's structure and ground state.", "The gap in r²SCAN is typically 20 to 30% too narrow, by our tests."], "values": {"mean_charges_e": {"Sr": 1.42, "Ce": 1.99, "Zr": 2.3, "N": -1.76}, "mean_basin_volumes_Å3": {"Sr": 17.1, "Ce": 16.8, "Zr": 11.8, "N": 16.3}}, "structure": {"cell": {"a": 6.145, "b": 10.646, "c": 6.297, "beta": 108.96}, "sites": [["Sr", "2a", 0, 0, 0], ["Sr", "4g", 0, 0.3362, 0], ["Ce", "4h", 0, 0.1669, 0.5], ["Zr", "2d", 0, 0.5, 0.5], ["N", "4i", 0.249, 0, 0.7042], ["N", "8j", 0.2277, 0.3405, 0.7048]], "relaxed_in": "r²SCAN", "starting_structure": "a calculated one from the Alexandria database"}, "ground_state": {"method": "r²SCAN", "program": "our DFT code", "energy_above_hull_meV_per_atom": 9, "magnetic_order": "none"}, "run_times": {"this_property": ["Our DFT code, r²SCAN single point with Bader charges (12 atoms, 200 k-points): 43 s on 4 vCPUs (AMD EPYC)."]}}